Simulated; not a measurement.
{"formula": "MgTi2O5", "space_group": "Cmcm", "property": "point defect", "of": {"defect": "Cl on O's site", "site": ["O", "8f", 0, 0.0465, 0.113]}, "method": {"name": "r²SCAN supercell at one k-point, searched from several starting structures in PBEsol, relaxed in VASP, given its energies by single points in our DFT code, corrected for its size, and set against HSE06's band edges", "program": "VASP 6.6.1 for the supercells' structures, with our DFT code for their energies, our DFT code for the band edges and the permittivity, and pydefect 0.10.1 for the correction", "known_error": "Twenty donors' levels were 0.15 eV from measured ones on average, but the seven deeper than 0.1 eV were 0.4 off and the worst 1.4; formation energies were 0.5 eV off for Schottky and Frenkel pairs, nearly all in halides, and a like calculation of neutral oxygen vacancies was 0.8 eV off. All those tests but the oxygen vacancies' had VASP's energies for the supercells, and not our DFT code's. The cells weren't relaxed again in our DFT code, which would usually change the energies only slightly. A capture's relaxation and emission peak are more sensitive to that."}, "notes": ["Only the nearest neighbours are listed, so longer bonds may be left out. In such a compound of Ti, HSE06's gap may be too wide as well as too narrow, and the levels' depths err with it. The edges' error also passes into the formation energies of charged states, and of those with a shallow or localised carrier.", "The remaining notes are on the crystal's structure and ground state.", "In a wide-gap oxide of Ti, V, Nb, Ta, Mo or W, the gap in r²SCAN is typically 0 to 15% below the measured edge of absorption, by our tests."], "structure": {"cell": {"a": 3.729, "b": 9.725, "c": 10.015}, "sites": [["Mg", "4c", 0, 0.196, 0.25], ["Ti", "8f", 0, 0.1328, 0.5672], ["O", "4c", 0, 0.7832, 0.25], ["O", "8f", 0, 0.0465, 0.113], ["O", "8f", 0, 0.3137, 0.0623]], "relaxed_in": "r²SCAN", "starting_structure": "a calculated one from the Materials Project"}, "values": {"host_band_gap_eV": 4.48, "stable_charges": [1, 0], "further_charges_may_be_stable": true, "transition_levels": [{"charges": "+1/0", "above_valence_band_eV": 3.99, "below_conduction_band_eV": 0.49, "kind": "electron localised at the defect"}], "formation_energy_with_fermi_level_at_valence_band_top_eV": {"+1": -1.99, "0": 2.0}, "formation_energy_with_fermi_level_in_mid_gap_eV": 0.25, "growth_for_these_energies": {"favours_the_defect": "most", "chemical_potentials_from_elements_at_0_K_eV": {"Cl": -2.07, "O": -3.85}, "in_equilibrium_with": ["solid MgTiO₃ from the Materials Project", "solid MgCl₂ from the Materials Project", "solid Mg₁₁Ti₂₅O₆₀ from the Materials Project"]}, "unpaired_electrons": {"+1": 0, "0": 1}, "capture_of_a_carrier": {"charge_before": 0, "captures": "hole", "zero_phonon_line_eV": 3.99, "relaxation_energy_eV": 0.71, "mean_phonon_energy_meV": 82, "huang_rhys_factor": 8.7, "classical_barrier_to_nonradiative_capture_eV": 3.77, "emission_peak_if_radiative_eV": 3.28, "emission_width_at_300_K_eV": 0.6}}, "ground_state": {"method": "r²SCAN", "program": "our DFT code", "energy_above_hull_meV_per_atom": 0, "magnetic_order": "none"}, "notes_on_the_results": {"notes": ["Charges from +1 to −1 were calculated, in a supercell of 80 atoms whose images lie 9.7 Å apart. There, at one mean-value k-point, away from Γ, VASP relaxed ten defect structures with PBEsol, and then, with r²SCAN, the best at each charge that the defect held. A relaxation stops, often at its first step in the second functional, once it is predicted to gain under 4 meV more in the first or 8 meV in the second, and that gain is counted. One that runs out of steps may have up to 50 meV left. The size correction (after Kumagai and Oba) uses a static permittivity of 19 to 27 by axis. Of three sites it is on the one that is lowest at a charge of +1, by 0.10 and 0.82 eV in PBEsol. Its other charges were started only there, and on another site its levels may differ.", "Aligned by the mean electrostatic potential, HSE06's valence-band top lies 0.66 eV below r²SCAN's, and its conduction-band bottom 0.58 eV above r²SCAN's, whose gap is 3.24 eV with the supercell's settings. Unless it is said below, a deep level stays put while those edges move, so its depth changes by that edge's shift.", "The formation energies and levels are from single points in our DFT code with r²SCAN, at the same k-point, on the structures that VASP relaxed: the perfect cell's and the defect's at a charge of +1, and also as the trapped electron distorts it. The elements' energies are our DFT code's too, as the chemical potentials are. The structures, the spins, the orbitals that decide which states count and the relaxation that follows a capture are VASP's. So are r²SCAN's own gap and band edges above, and the energy by which the perfect crystal traps a carrier, which therefore compares only roughly with the energies here.", "At the level (+1/0) the electron is localised on a single Ti (one with 1 Cl and 5 O neighbours). Its energy is taken from the orbital that it fills, in the distorted cell with that orbital empty, since r²SCAN would spread it out, and moves with the conduction-band bottom from r²SCAN to HSE06. It isn't known whether the defect can turn negative, since no starting structure put a second electron into the first one's distortion.", "At a charge of +1, it has 1 Mg at 2.31 Å, 2 Ti at 2.32 to 2.53 Å and 4 O at 2.68 to 2.79 Å, where O had 2 Ti at 1.80 to 1.99 Å, 1 Mg at 2.00 Å and 3 O at 2.44 to 2.90 Å, and lies 0.9 Å off the site. At a charge of 0 the defect has the localised electron. 73% of its orbital is on one Ti. The Ti's 5 bonds to O, of 1.83 to 2.13 Å, lengthen by between 0.02 and 0.10 Å, and its bond to Cl, of 2.53 Å, hardly changes.", "At a charge of 0 the defect can capture a hole from the valence-band top, which frees 3.99 eV. The atoms then move, by 1.1 amu^½ Å in mass-weighted distance, and give 0.71 eV to phonons, so the emission peaks at 3.28 eV. Of that relaxation, 0.32 eV is the correction for the cell's size, mostly for the ions' polarisation beyond it. The motion and its forces are only those within the cell. By the forces that set off that motion, the phonons' mean energy is 82 meV, and so the Huang–Rhys factor is 8.7. That makes the band 0.57 eV wide at half its height in the cold, and 0.60 eV at 300 K. The two states' parabolas cross 3.8 eV up, which is the classical barrier to capture without light. Any error in HSE06's gap passes into these energies. Stiff modes rule the phonons' mean energy, so the Huang–Rhys factor is a lower bound. The hole is taken from its band's edge, though by this method it first traps itself in this crystal, by 0.59 eV, which would lower the zero-phonon line by as much. In our tests in GaN, this method's emission peaks were 0.15 to 0.9 eV too low.", "By this method an electron also traps itself in the perfect crystal, by 0.24 eV, so no more than the rest of its depth binds it to the defect.", "Cl₂ and O₂ are taken as no richer than at 1000 K and 1 bar, and all else is at 0 K. With the Fermi level less than 1.99 eV above the valence-band top its energy is below zero, so it would form until it had pushed the Fermi level back."]}, "run_times": {"this_property": ["Our DFT code, r²SCAN single point, 4 runs: from 5 s (16 atoms, 48 k-points) to 66 s (80 atoms, 1 k-point, charged cell) on 4 vCPUs, summing to 2.8 min.", "Our DFT code, HSE06 single point with band energies (16 atoms, 30 k-points, bands at 3 k-points): 40 s on 16 vCPUs (AMD EPYC).", "Our DFT code, r²SCAN single point with band energies, 2 runs (16 atoms, 108 k-points): 7 s (bands at 4 k-points) and 12 s (bands at 15 k-points) on 4 vCPUs.", "Our DFT code, r²SCAN DFPT Γ-point phonons, permittivity and Born charges with their ground state (16 atoms, 48 k-points, further k-points of its own for the field's response): 28 s on 16 vCPUs (AMD EPYC).", "pydefect, finite-size charge corrections, 13 runs: 2 to 4 s each on 4 vCPUs, summing to 36 s.", "Its runs, timed or not, include those on the perfect crystal, and any on an element, but not those behind its hull of competing phases."]}}